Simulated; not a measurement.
{"formula": "FePd8In2", "space_group": "Immm", "property": "plasma frequency and Fermi velocity", "method": {"name": "r²SCAN", "program": "The DFT code and BoltzTraP2 26.3.1", "known_error": "In our tests on 28 metals, its plasma frequencies missed the measured ones by 13% in the median and were mostly too high, most of all in the magnets Fe and FeSn, at 1.7 and 2.6 times the measured."}, "notes": ["BoltzTraP2 interpolated the bands from 4979 irreducible k-points. The sums over the Fermi surface are at 300 K, without spin–orbit coupling. The plasma frequency is Drude's, unscreened. All electrons are taken to have one mean free path λ, which isn't calculated. Correlations that make electrons heavier are left out.", "These are the figures of the magnetic order that is given, and can change much with that order.", "The remaining notes are on the crystal's structure and ground state.", "r²SCAN puts the magnetic metals Cr, Fe and Co too low in energy beside many of their compounds, so one that has been made can seem unstable, most of all where that element is among its competing phases.", "r²SCAN can give a metal moments that are too large, or that the real one lacks, and can choose the wrong order."], "caution": "The crystal's structure or ground state is in some doubt; see the notes after the results.", "values": {"plasma_frequency_eV": 3.75, "rms_fermi_velocity_1e5_m_per_s": 3.92, "resistivity_times_mean_free_path_1e-16_ohm_m2": 15.6, "lowest_plasma_frequency_eV": 3.24, "highest_plasma_frequency_eV": 4.09, "resistivity_times_mean_free_path_along_best_axis_1e-16_ohm_m2": 14.2, "resistivity_times_mean_free_path_along_worst_axis_1e-16_ohm_m2": 18.3}, "structure": {"cell": {"a": 3.99, "b": 7.593, "c": 11.86}, "sites": [["Fe", "2a", 0, 0, 0], ["Pd", "4h", 0, 0.2526, 0.5], ["Pd", "4j", 0.5, 0, 0.1631], ["Pd", "8l", 0, 0.2497, 0.1625], ["In", "4i", 0, 0, 0.3376]], "relaxed_in": "r²SCAN", "starting_structure": "a calculated one from the Alexandria database"}, "ground_state": {"method": "r²SCAN", "program": "dft", "energy_above_hull_meV_per_atom": 91, "magnetic_order": "antiferromagnetic", "kind_of_order_is_decided_in_this_method": false}, "notes_on_the_results": {"notes": ["The plasma frequency is 4.09 eV along a, 3.86 along b and 3.24 along c, with a root mean square of 3.75. On their own k-mesh, these sums have 0.57 states per eV and atom at the Fermi level.", "The resistivity times λ is 14.2 × 10⁻¹⁶ Ω m² along a, 14.8 along b and 18.3 along c, with a harmonic mean of 15.6.", "The remaining notes are on the crystal's structure and ground state.", "The magnetic order is undecided, since the lowest states are too close to rank with confidence."]}, "run_times": {"this_property": ["r²SCAN single point with band energies, 46 runs (22 atoms, 270 k-points, spin-polarised): from 1.8 min (bands at 223 k-points) to 5.4 min (bands at 237 k-points) on 16 vCPUs (Intel Xeon), summing to 2.5 h.", "BoltzTraP2, band interpolation and Boltzmann transport, 5 runs (22 atoms): from 5 s (22 bands, 48 irreducible k-points) to 30 s (24 bands, 1,782 irreducible k-points) on 4 vCPUs (AMD EPYC), summing to 54 s.", "BoltzTraP2, band interpolation and Boltzmann transport (22 atoms, 24 bands, 4,979 irreducible k-points): 94 s on 32 vCPUs (Intel Xeon).", "Together these used 40 vCPU-hours."]}}